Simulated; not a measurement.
{"film": "amorphous Ga–Zn oxide (Ga:Zn = 1:2)", "defect": "an oxygen vacancy", "method": "Plane-wave PAW DFT in VASP 6.6.1, with the potentials In_d, Ga_d_GW, Zn, O and H, at 450 eV, in a periodic amorphous cell of about 72 metal atoms, made self-consistent at the one k-point (¼, ¼, ¼). Each run begins with a rough one in PBEsol, which in a charged cell gives a BRMIX warning, as it starts from neutral atoms. Every run is a single point at a structure that r²SCAN relaxed in our DFT code, in a cell that a learned potential had quenched. A defect's structure is a minimum from a search about one site. It needn't be the lowest there, nor its charge the stable one. The cell has one defect for about 100 O, and a uniform background cancels any charge. Its O are matched to the perfect film's by the least movement, which also names any vacant site, and a distance from the defect is from the nearest of that site and its H. The O K edge is the absorption of X-rays by one O's 1s electron, in the dipole approximation, as the mean of three polarisations. The cell is made self-consistent, without spin, with a whole 1s electron or half of one taken from that O and from the cell, in the meta-GGA r²SCAN or LAK. With that density held, the empty levels are found at four special k-points. A line's energy is its level, plus the cost in total energy of the whole hole in the same functional, plus one constant for each method, which puts crystalline ZnO's highest peak at 537.6 eV, the median of seven published spectra, which span 1.1 eV. Lines are Gaussians, 1 eV wide at half height, and there are no vibrations or excitations of a second electron. Everything is for 528 to 548 eV. The edge is where the cross-section first reaches 0.25 Mb, the mean energy is weighted by it, and a peak is a maximum that stands out by 3% of the highest. An initial-state shift is the depth of r²SCAN's 1s level with no hole, less the mean in the perfect cell. For that, the levels of the half of the atoms that lie furthest from the defect are aligned with the perfect cell's. The O is the hydroxyl's, or at a vacancy the one within 4 Å whose level the vacancy changes most, up or down. It's compared with the O at the same site of the perfect film. A film's spectrum would be the mean over all its O. In, Ga and Zn count as bonded to O within 2.65, 2.35 and 2.5 Å, and to H within 2.45, 2.2 and 2.25, and H to O within 1.3.", "film's_making": "The film is modelled by 7 cubic, periodic and stoichiometric cells of 156 atoms, with no surface and no hydrogen of their own. A learned potential cooled each from a melt, at 30 K/ps from 1,900 to 700 K, at no pressure. Most compositions were cooled more slowly, but those like this one then tend to crystallise. 1 more of this film's cells was dropped for beginning to crystallise. r²SCAN relaxed the cells to zero pressure, though a cube keeps a shear stress of about 1 GPa, and aged them: it put a vacancy (neutral, and +2) or a proton at each O, or a hydride beside each metal atom, relaxed, undid that and relaxed again, and kept any form that was over 0.04 eV lower with no O–O or metal–metal bond. A wider search can still find lower ones. A sputtered or ALD film isn't made so, and its structure may differ.", "known_errors": "At three sites in r²SCAN with a whole hole, a 3×3×3 mesh in place of the four k-points changed the cross-section by 1% on average, and moved the edge and peaks by at most 0.1 eV, though a faint peak can come or go. No larger cell was tried, and no second code has repeated a spectrum.", "lab_check": "Six measured peaks of crystalline β-Ga₂O₃, In₂O₃ and Mg(OH)₂ were compared with our nearest ones. On the scale that we had fixed beforehand, from the highest peaks of ZnO and MgO, r²SCAN's with a whole hole were 1.0 eV off on average, or 30% of the peaks' spacing, which misses our bar of 15%. That matched different peaks of MgO, so after seeing the spectra we set the scale here on ZnO alone. On it the miss is 0.5 eV (15%) with a whole hole in either functional, which is no fresh test. Half a hole does as well on the oxides, but gives no separate first peak in the hydroxide. The heights weren't checked, and we found no measured spectrum of a film like these or of a defect.", "series": "O K edges: oxygen vacancies in amorphous Ga–Zn oxide (Ga:Zn = 1:2)", "cell": {"name": "cell 4, site 104", "atoms_with_no_defect": "Ga24 Zn48 O84", "side_Å": 12.56, "film's_density_g/cm³": 5.14}, "charge": "0", "metals_about_the_vacant_site_in_the_perfect_film": "Zn4", "atoms_within_4_Å_of_the_defect_or_described_below,_by_their_numbers_in_this_cell,_xyz_in_Å": "the vacant site: 0.00 0.00 0.00; Zn 40: -1.38 0.10 0.42; Zn 41: 1.02 -0.34 -0.97; Zn 62: 0.85 -0.05 1.51; O 89: 0.82 1.12 -2.33; O 93: -2.07 1.86 0.31; O 118: -0.06 1.32 2.55; O 124: -2.44 -1.42 1.16; O 122: 2.93 0.41 -0.83; O 78: 1.37 -2.12 -1.83; Zn 49: 1.30 2.62 -1.15; Zn 37: -0.97 2.79 1.63; O 101: 1.52 -1.56 2.59; O 87: 2.55 0.87 2.24; O 108: 0.42 -3.47 0.60; O 145: -1.73 -2.99 -1.14; Zn 34: -1.55 -3.20 0.90; O 99: 0.34 3.65 0.16; Ga 18: 3.37 1.39 0.72; Ga 12: -0.01 -3.37 -1.64; Ga 0: 1.93 -3.07 1.62", "O": "atom 93", "is": "the most changed O within 4 Å", "neighbours_(and_how_many_O_each_metal_has)": "Zn at 1.89 Å (2 O), Zn at 1.92 Å (4 O), Zn at 1.95 Å (4 O)", "from_the_defect_Å": 2.8, "in_the_perfect_film": "Zn at 1.89 Å (3 O), Zn at 1.98 Å (4 O), Zn at 2.08 Å (4 O), Zn at 2.12 Å (4 O)", "moved_from_there_Å": 0.18, "initial-state_shift_in_r²SCAN_eV": -0.65, "of_which_the_change_from_the_perfect_film_eV": -0.91, "absorption_in_the_perfect_film": {"cross-section_in_Mb_at_every_0.5_eV_from_528_eV": {"r²SCAN, whole hole": "0.00 0.00 0.00 0.00 0.00 0.01 0.04 0.14 0.39 0.70 0.94 1.01 1.00 0.92 0.80 0.74 0.74 0.74 0.77 0.69 0.52 0.45 0.44 0.45 0.48 0.52 0.55 0.54 0.55 0.53 0.46 0.44 0.47 0.48 0.46 0.44 0.46 0.44 0.41 0.38 0.37", "r²SCAN, half a hole": "0.00 0.00 0.00 0.00 0.00 0.02 0.07 0.20 0.42 0.65 0.80 0.92 1.07 1.09 0.98 0.89 0.83 0.90 0.94 0.79 0.66 0.60 0.59 0.60 0.64 0.65 0.63 0.64 0.65 0.59 0.53 0.54 0.55 0.56 0.55 0.56 0.57 0.53 0.48 0.45 0.45", "LAK, whole hole": "0.00 0.00 0.00 0.00 0.00 0.02 0.08 0.23 0.54 0.84 0.96 0.90 0.86 0.81 0.75 0.73 0.71 0.69 0.71 0.64 0.51 0.46 0.44 0.45 0.48 0.52 0.53 0.52 0.51 0.47 0.41 0.41 0.44 0.46 0.47 0.46 0.47 0.44 0.41 0.38 0.37"}, "peaks_in_eV_(and_Mb)": {"r²SCAN, whole hole": "533.5 (1.01), 537.0 (0.77), 542.1 (0.55), 544.4 (0.48)", "r²SCAN, half a hole": "534.2 (1.11), 536.8 (0.95), 541.8 (0.66), 545.8 (0.57)", "LAK, whole hole": "533.0 (0.96), 540.9 (0.53), 545.0 (0.47)"}, "edge_eV": {"r²SCAN, whole hole": 531.77, "r²SCAN, half a hole": 531.62, "LAK, whole hole": 531.54}, "mean_energy_eV": {"r²SCAN, whole hole": 538.71, "r²SCAN, half a hole": 538.93, "LAK, whole hole": 538.63}}, "absorption_with_the_defect": {"cross-section_in_Mb_at_every_0.5_eV_from_528_eV": {"r²SCAN, whole hole": "0.00 0.00 0.00 0.00 0.01 0.04 0.14 0.34 0.50 0.58 0.68 0.86 0.89 0.75 0.71 0.81 0.97 0.96 0.74 0.56 0.47 0.44 0.45 0.47 0.51 0.50 0.48 0.48 0.45 0.37 0.35 0.37 0.38 0.36 0.36 0.37 0.39 0.41 0.42 0.43 0.43", "r²SCAN, half a hole": "0.00 0.00 0.00 0.01 0.03 0.11 0.25 0.39 0.47 0.51 0.65 0.82 0.84 0.82 0.80 0.91 1.14 1.15 0.95 0.74 0.61 0.58 0.59 0.63 0.64 0.61 0.61 0.59 0.51 0.45 0.44 0.44 0.43 0.41 0.41 0.43 0.45 0.45 0.47 0.47 0.47", "LAK, whole hole": "0.00 0.00 0.00 0.00 0.01 0.07 0.22 0.42 0.53 0.60 0.72 0.86 0.82 0.70 0.71 0.81 0.92 0.88 0.69 0.54 0.46 0.44 0.45 0.47 0.49 0.46 0.44 0.44 0.40 0.34 0.34 0.36 0.37 0.37 0.37 0.39 0.40 0.41 0.42 0.43 0.42"}, "peaks_in_eV_(and_Mb)": {"r²SCAN, whole hole": "533.8 (0.91), 536.2 (1.00), 540.2 (0.52)", "r²SCAN, half a hole": "533.8 (0.84), 536.2 (1.18), 539.8 (0.65)", "LAK, whole hole": "533.6 (0.87), 536.1 (0.93), 539.9 (0.49)"}, "edge_eV": {"r²SCAN, whole hole": 531.29, "r²SCAN, half a hole": 531.01, "LAK, whole hole": 531.07}, "mean_energy_eV": {"r²SCAN, whole hole": 538.5, "r²SCAN, half a hole": 538.62, "LAK, whole hole": 538.41}}, "change_from_the_perfect_film_eV": {"edge": {"r²SCAN, whole hole": -0.48, "r²SCAN, half a hole": -0.61, "LAK, whole hole": -0.47}, "mean energy": {"r²SCAN, whole hole": -0.22, "r²SCAN, half a hole": -0.31, "LAK, whole hole": -0.22}}, "run_times": ["r²SCAN ground state, with core levels and field gradients, in VASP, 2 runs (155 to 156 atoms): 521 to 650 s each on 16 vCPUs (AMD EPYC, Intel Xeon).", "r²SCAN single point with a core hole, and its absorption at that density, in VASP, 2 runs (155 to 156 atoms): 1,943 to 4,381 s each on 16 vCPUs (AMD EPYC).", "r²SCAN single point with half a core hole, and its absorption at that density, in VASP, 2 runs (155 to 156 atoms): 1,600 to 2,140 s each on 16 vCPUs (AMD EPYC).", "LAK single point with a core hole, and its absorption at that density, in VASP, 2 runs (155 to 156 atoms): 2,207 to 2,461 s each on 16 vCPUs (AMD EPYC, Intel Xeon).", "LAK ground state, with core levels and field gradients, in VASP, 2 runs (155 to 156 atoms): 453 to 581 s each on 16 vCPUs (AMD EPYC, Intel Xeon)."]}